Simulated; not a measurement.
{"formula": "RbLiFe2Cl8", "space_group": "C2/m", "property": "orbital make-up of the electronic states", "method": {"name": "r²SCAN+U+rVV10 (U = 2.5 eV on Fe), with Löwdin's projections of the states", "program": "our DFT code", "known_error": "In our tests on eleven compounds of Cr to Ni, VASP's U, which acts on other orbitals than our DFT code's, gave the d states 1 to 9 points more of the valence edge, in one made the lowest empty state another band's, and moved the d states' centre up by up to 0.4 eV and the anion's p down by up to 0.6 in the five where those were compared, while another choice of orbitals often changes a share by 10 to 60% of itself."}, "notes": ["Our DFT code projects the states on free atoms' orbitals, made orthogonal by Löwdin's method, and our own script averages over energy, so counts and shares are approximate.", "A shell's centre is the mean energy of the middle 80% of its filled states, over all its element's atoms, and its marks are the means around their 10% and 90% points. Its count includes its share of the bonds, so a formally empty shell has one too.", "Energies are from the valence-band top, and states are counted down to −12 eV, or −17 for Rb 4p and Cl 3p. A shell may have gaps between its marks, so its centre is a mean and needn't be a level. Weight in a distant band can pull a mark far out, and the centre too.", "The U lowers the filled states of the shell that it acts on and raises the empty ones, so these figures depend on its size.", "The shares of the highest filled and the lowest empty state are means over any states that are degenerate with them. Those within 0.3 eV can differ, since a flatter band nearby can outweigh that state.", "The rest of the states lies in shells that aren't named, such as most elements' outer s, or in no orbital, as between the atoms. Most metals' empty p shells aren't projected on, so their neighbours' counts and shares take in part of that weight.", "These states are calculated without spin–orbit coupling, which would split Rb 4p.", "The remaining notes are on the crystal's structure and ground state.", "In our tests on five chlorides and bromides, the gap in r²SCAN with a U was up to 1.5 eV too narrow.", "r²SCAN+U+rVV10 can choose the wrong magnetic order, or give one to a crystal that really has none."], "structure": {"cell": {"a": 10.13, "b": 7.153, "c": 9.167, "beta": 100.13}, "sites": [["Rb", "2a", 0, 0, 0], ["Li", "2c", 0, 0, 0.5], ["Fe", "4i", 0.3985, 0, 0.709], ["Cl", "4i", 0.2467, 0, 0.5063], ["Cl", "4i", 0.3196, 0, 0.9184], ["Cl", "8j", 0.0291, 0.2503, 0.7075]], "relaxed_in": "r²SCAN+U+rVV10 (U = 2.5 eV on Fe)", "starting_structure": "a calculated one from the Alexandria database"}, "values": {"filled_shells": {"Rb 4p": {"electrons_per_atom": 6.0, "centre_eV": -8.61, "lower_mark_eV": -8.6, "upper_mark_eV": -8.6}, "Fe 3d": {"electrons_per_atom": 5.8, "centre_eV": -5.27, "lower_mark_eV": -6.0, "upper_mark_eV": -1.4}, "Cl 3p": {"electrons_per_atom": 5.6, "centre_eV": -1.43, "lower_mark_eV": -3.1, "upper_mark_eV": -0.4}}, "shares_within_0.3_eV_of_the_valence_band_top_percent": {"Cl 3p": 94, "Fe 3d": 6, "the rest": 1}, "shares_within_0.3_eV_of_the_conduction_band_bottom_percent": {"Fe 3d": 79, "Cl 3p": 18, "the rest": 3}, "shares_of_the_highest_filled_state_percent": {"Cl 3p": 92, "Fe 3d": 7, "the rest": 1}, "shares_of_the_lowest_empty_state_percent": {"Fe 3d": 87, "Cl 3p": 11, "the rest": 2}}, "ground_state": {"method": "r²SCAN+U+rVV10", "program": "our DFT code", "energy_above_hull_meV_per_atom": 26, "magnetic_order": "antiferromagnetic"}, "notes_on_the_results": {"notes": ["The highest energy at which Rb 4p holds most of the states is −8.56 eV, and the next band begins 2.55 eV above that."]}, "run_times": {"this_property": ["Our DFT code, r²SCAN+U+rVV10 single point with density of states (24 atoms, 36 k-points, 324-point k-mesh for the density of states, spin-polarised): 4.1 min on 16 vCPUs (Intel Xeon)."]}}